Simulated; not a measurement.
{"formula": "RbAgYCl5", "space_group": "C2/c", "property": "spin–orbit splittings at the band edges", "method": {"name": "r²SCAN with spin–orbit coupling", "program": "dft", "known_error": "In our tests on 11 semiconductors with no atom heavier than tellurium, r²SCAN's split-off energies were typically 5% under the measured ones (in Carrier and Wei, arXiv:cond-mat/0403409), while its gaps are usually too narrow, and its spin splittings have had only one test against measurement (Sakano et al., arXiv:1205.3005)."}, "notes": ["The bands, and so the gap, were made self-consistent with spin–orbit coupling, with no atom moved.", "The crystal has an inversion, which with time reversal keeps every level twofold, so no band's spins are split.", "The remaining notes are on the crystal's structure and ground state.", "r²SCAN+rVV10 puts Cu's and Ag's filled d levels too high, so such a compound's gap is typically 1 to 2 eV too narrow, and can close."], "structure": {"cell": {"a": 8.397, "b": 12.136, "c": 9.745, "beta": 106.89}, "sites": [["Rb", "4e", 0, 0.3557, 0.25], ["Ag", "4e", 0, 0.669, 0.25], ["Y", "4a", 0, 0, 0], ["Cl", "4e", 0, 0.0847, 0.25], ["Cl", "8f", 0.1128, 0.1938, 0.5991], ["Cl", "8f", 0.1897, 0.4364, 0.9643]], "relaxed_in": "r²SCAN+rVV10", "starting_structure": "a calculated one from the Alexandria database"}, "values": {"r²SCAN_gap_without_the_coupling_eV": 3.87, "r²SCAN_gap_with_the_coupling_eV": 3.84, "valence_top_at": "Γ", "conduction_bottom_at": "Γ", "valence_spin_splitting_meV": 0, "valence_spin_splitting_coefficient_α_eV_Å": 0, "conduction_spin_splitting_meV": 0, "conduction_spin_splitting_coefficient_α_eV_Å": 0}, "ground_state": {"method": "r²SCAN+rVV10", "program": "dft", "energy_above_hull_meV_per_atom": 52, "magnetic_order": "none"}, "notes_on_the_results": {"notes": ["Without the coupling, neither edge is a threefold level that lies clear of the other bands, so no split-off energy is given."]}, "run_times": {"this_property": ["r²SCAN single point (16 atoms, 3×3×3 k-mesh): 18 s on 4 vCPUs (Intel Xeon).", "r²SCAN single point (16 atoms, 100 k-points): 16 s on 16 vCPUs (Intel Xeon).", "r²SCAN single point with band energies (16 atoms, 3×3×3 k-mesh, bands at 55 k-points): 18 s on 16 vCPUs (Intel Xeon).", "r²SCAN single point with band energies (16 atoms, 3×3×3 k-mesh, bands at 5 k-points): 20 s on 4 vCPUs (Intel Xeon).", "r²SCAN+SOC single point with band energies (16 atoms, 3×3×3 k-mesh, with a search for the band edges over many further k-points): 15 s on 16 vCPUs (Intel Xeon).", "Together these used 16 vCPU-minutes."]}}